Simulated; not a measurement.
{"formula": "SrPd3P", "space_group": "Cm", "property": "Bader charges", "method": {"name": "r²SCAN, with Bader's analysis of the density", "program": "our DFT code", "known_error": "In our tests on over 100 crystals, our DFT code's and VASP's mean charges of an element differed by 0.01 e in the median, and by about 0.3 e at most, in perchlorates, where our DFT code's match a calculation with all the electrons."}, "notes": ["Sites are numbered by element in the order of the structure's list, and are given only where an element's atoms differ by 0.05 e or more.", "A Bader charge is not an oxidation state: in a salt it's usually smaller, and in an alloy it also counts how the atoms share the space.", "Our own script averages the atoms' charges, and gives any maximum of the density on a bond between two like atoms of a non-metal or metalloid to those atoms.", "Electrons between the atoms, as in an electride, count as an atom's unless the density has a maximum there."], "structure": {"cell": {"a": 9.691, "b": 8.83, "c": 4.423, "beta": 90.47}, "sites": [["Sr", "2a", 0, 0, 0], ["Sr", "2a", 0.4813, 0, 0.0063], ["Pd", "2a", 0.2414, 0, 0.4513], ["Pd", "2a", 0.7418, 0, 0.5363], ["Pd", "4b", 0.0617, 0.2504, 0.5161], ["Pd", "4b", 0.2426, 0.2778, 0.0261], ["P", "4b", 0.3239, 0.247, 0.5283]], "relaxed_in": "r²SCAN", "starting_structure": "a calculated one from the Alexandria database"}, "values": {"mean_charges_e": {"Sr": 1.44, "Pd": -0.39, "P": -0.27}, "charges_of_unlike_sites_e": {"Pd1": -0.42, "Pd2": -0.32, "Pd3": -0.44, "Pd4": -0.36}, "mean_basin_volumes_Å3": {"Sr": 17.7, "Pd": 20.5, "P": 15.5}}, "ground_state": {"method": "r²SCAN", "program": "our DFT code", "energy_above_hull_meV_per_atom": 11, "magnetic_order": "none"}, "notes_on_the_results": {"notes": ["The remaining notes are on the crystal's structure and ground state.", "The crystal lies 11 meV per atom above another structure of this formula, one from OQMD in space group I4_1md."]}, "run_times": {"this_property": ["Our DFT code, r²SCAN single point with Bader charges (10 atoms, 512 k-points): 20 s on 16 vCPUs (AMD EPYC)."]}}